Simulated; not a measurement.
{"formula": "Ag2ZrF8", "space_group": "P-3m1", "property": "altermagnetism and spin splitting", "method": {"name": "r²SCAN", "program": "dft", "known_error": "Its classing of a given order agreed with a second analysis for all 137 antiferromagnets in our tests, so it is as sure as the calculated order and structure."}, "notes": ["In the calculated order, spins are opposed in all of the Ag–Ag pairs at 4.15 Å and in none at 4.38 Å. The real crystal's pattern can be another.", "The remaining notes are on the crystal's structure and ground state.", "r²SCAN can choose the wrong magnetic order, or give one to a crystal that really has none."], "caution": "The crystal's structure or ground state is in some doubt; see the notes after the results.", "values": {"is_altermagnet": false, "largest_spin_moment_within_a_sphere_μB": 0.4}, "structure": {"cell": {"a": 6.789, "c": 4.148}, "sites": [["Ag", "2d", "1/3", "2/3", 0.2633], ["Zr", "1a", 0, 0, 0], ["F", "2d", "1/3", "2/3", 0.7632], ["F", "6i", 0.1456, 0.8544, 0.2547]], "relaxed_in": "r²SCAN", "starting_structure": "a calculated one from the Alexandria database"}, "ground_state": {"method": "r²SCAN", "program": "dft", "energy_above_hull_meV_per_atom": 124, "magnetic_order": "antiferromagnetic"}, "notes_on_the_results": {"notes": ["It isn't an altermagnet, since a translation takes one spin's atoms to the other's, which makes the two spins' bands the same at every k-point. None of the orders that were searched is one.", "The remaining notes are on the crystal's structure and ground state.", "Without a U, the gap in r²SCAN of a compound with moments on an open d shell can be several times too narrow."]}}